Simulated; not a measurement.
{"formula": "CdCr2Se4", "space_group": "Fd-3m", "property": "the elastic constants, and the bulk, shear and Young's moduli", "method": {"name": "small strains, starting from the crystal as relaxed in OFR2", "program": "VASP 6.6.1", "run_in": "OFR2", "as_run": ["VASP strained the relaxed crystal, in OFR2."], "in_general": "The cell is strained slightly along each independent direction, its atoms are relaxed, and the elastic constants are read from the stresses, in the ground state's own method and magnetic order. The moduli are Hill's means for a dense polycrystal at 0 K. They say how a perfect crystal gives at first, and nothing of when it yields or breaks. Our DFT code, VASP or ABINIT gives the forces and stresses, and our own scripts fit the constants to them. Outside our DFT code they also relax the atoms, and they correct VASP's stress for its cutoff."}, "notes": ["VASP strained the relaxed crystal, in OFR2."], "caution": "Some of these results are doubtful; see the notes after them.", "structure": {"origin_choice": 2, "cell": {"a": 10.708}, "sites": [["Cd", "8a", 0.125, 0.125, 0.125], ["Cr", "16d", 0.5, 0.5, 0.5], ["Se", "32e", 0.2649, 0.2649, 0.2649]], "relaxed_in": "OFR2", "starting_structure": "a measured one from the Crystallography Open Database"}, "values": {"bulk_modulus_in_GPa": null, "shear_modulus_in_GPa": null, "Young's_modulus_in_GPa": null}, "notes_on_the_results": {"notes": ["Stiffness: no reliable result. A strained cell lies 0.4 meV per atom lower than it would if its stress were linear in the strain, so the stresses give no reliable elastic constants. That can happen where a strain lets an open shell's orbitals or spins settle into another state, or where the crystal is near an instability.", "A linear fit to the stresses all the same gives, in GPa, C₁₁ = 102, C₁₂ = 66.4, C₄₄ = 35.5 (atoms relaxed under strains of about 1%). Hill's mean of those gives a bulk modulus of 78.3 GPa and a shear modulus of 26.9 GPa. These numbers may be far off, and don't count as results."]}, "run_times": {"this_calculation": ["The learned potential PET-OMat, finite-difference Hessian to precondition DFT's relaxation, 3 runs (14 atoms): 6 to 9 s each on 4 vCPUs (AMD EPYC), summing to 23 s.", "VASP, OFR2 relaxation in a fixed cell for the elastic constants, 2 runs (14 atoms, 6×6×6 k-mesh, spin-polarised): 73 min (3 steps) and 3.0 h (4 steps) on 32 vCPUs.", "VASP, OFR2 relaxation in a fixed cell for the elastic constants (14 atoms, 6×6×6 k-mesh, spin-polarised, 2 steps): 30 min on 16 vCPUs (AMD EPYC).", "Together these used 144 vCPU-hours."]}}